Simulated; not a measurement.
{"formula": "In3GeO6", "space_group": "Cmc2_1", "property": "Bader charges", "method": {"name": "r²SCAN, with Bader's analysis of the density", "program": "our DFT code", "known_error": "In our tests on over 100 crystals, our DFT code's and VASP's mean charges of an element differed by 0.01 e in the median, and by about 0.3 e at most, in perchlorates, where our DFT code's match a calculation with all the electrons."}, "notes": ["Sites are numbered by element in the order of the structure's list, and are given only where an element's atoms differ by 0.05 e or more.", "A Bader charge is not an oxidation state: in a salt it's usually smaller, and in an alloy it also counts how the atoms share the space.", "Our own script averages the atoms' charges, and gives any maximum of the density on a bond between two like atoms of a non-metal or metalloid to those atoms.", "Electrons between the atoms, as in an electride, count as an atom's unless the density has a maximum there."], "values": {"mean_charges_e": {"In": 1.83, "Ge": 2.33, "O": -1.3}, "charges_of_unlike_sites_e": {"In1": 1.76, "In2": 1.86}, "mean_basin_volumes_Å3": {"In": 13.5, "Ge": 8.3, "O": 13.5}}, "structure": {"cell": {"a": 8.679, "b": 10.659, "c": 5.596}, "sites": [["In", "4a", 0, 0.0873, 0], ["In", "8b", 0.2068, 0.3834, 0.0292], ["Ge", "4a", 0, 0.3335, 0.5355], ["O", "4a", 0, 0.2775, 0.8451], ["O", "4a", 0, 0.4984, 0.5668], ["O", "8b", 0.163, 0.0093, 0.2584], ["O", "8b", 0.1644, 0.2794, 0.3796]], "relaxed_in": "r²SCAN", "starting_structure": "a calculated one from the Alexandria database"}, "ground_state": {"method": "r²SCAN", "program": "our DFT code", "energy_above_hull_meV_per_atom": 131, "magnetic_order": "none"}, "run_times": {"this_property": ["Our DFT code, r²SCAN single point with Bader charges (20 atoms, 360 k-points): 20 s on 16 vCPUs (AMD EPYC)."]}}